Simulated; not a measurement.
{"formula": "AcPdBr", "space_group": "P-3m1", "property": "refractive index and optical absorption", "method": {"name": "r²SCAN+rVV10 by independent particles, moved to HSE06's gap, without excitons, local fields, phonons or spin–orbit coupling", "program": "dft", "known_error": "In our tests on 54 crystals with direct gaps over 1.2 eV, it missed the refractive index measured below the gap by 3% on average, while Abbe numbers were about a quarter too high, and absorption near the edge was often only half the measured."}, "notes": ["Local fields would lower the index and the absorption most for light polarised perpendicular to its layers. In our tests on four layered semiconductors, that index less the one within the layers was 0.2 to 0.6 too high, so a large birefringence may be half the real one, and a small one many times too small or of the wrong sign.", "The onsets share the error of HSE06's gap. In our tests on nine compounds of Pd, Pt or Ir without moments, none an oxide, fluoride or chloride, HSE06 missed the measured gap by 0.3 eV on average, either way.", "Coordinates of k are in the reciprocal axes of the conventional cell."], "caution": "The crystal's structure or ground state is in some doubt; see the notes after the results.", "values": {"refractive_index_at_long_wavelengths": 4.02, "electronic_permittivity": 16.1, "refractive_index_at_589_nm": 2.48, "refractive_index_at_589_nm_by_polarisation": {"across c": 2.54, "along c": 2.61}, "birefringence_at_long_wavelengths": 1.577, "birefringence_at_589_nm": 0.07, "abbe_number": null, "onset_of_direct_absorption_at_1_per_μm_eV": 0.81, "onset_above_band_gap_eV": 0.07, "onset_of_direct_absorption_at_10_per_μm_eV": 0.84, "direct_absorption_at_589_nm_per_μm": 37, "efficiency_of_an_ideal_solar_cell_0.5_μm_thick_by_direct_absorption_percent": 22.8}, "structure": {"cell": {"a": 4.497, "c": 10.797}, "sites": [["Pd", "2d", "1/3", "2/3", 0.0307], ["Ac", "2c", 0, 0, 0.1854], ["Br", "2d", "1/3", "2/3", 0.6366]], "relaxed_in": "r²SCAN+rVV10", "starting_structure": "a calculated one from the Alexandria database"}, "ground_state": {"method": "r²SCAN+rVV10", "program": "dft", "energy_above_hull_meV_per_atom": 68, "magnetic_order": "none"}, "notes_on_the_results": {"notes": ["Every transition is moved up by 0.06 eV, which makes the least direct gap 0.81 eV, as in HSE06. The band gap in HSE06 is 0.74 eV, and without phonons nothing is absorbed between the two.", "The transition across r²SCAN+rVV10's least direct gap, at a point near k = (0, 0.31, 0.44), is allowed: its Kane energy 2|p|²/m is 1.02 eV, as a mean over polarisations (1.5 across c and 0.12 along c).", "The polarisations' onsets lie close together: their spread, from where one reaches 1 per μm to where all do, is 0.01 eV.", "Up to 8 eV, the mean ε₂, smoothed by 0.1 eV, has 5 peaks, of which the lowest in energy and the most prominent are 25 at 0.9 eV, 15 at 1.5 eV, 7.1 at 3.0 eV and 5.0 at 4.3 eV.", "Light of 589 nm lies above the direct gap, so the index there is the real part of a complex one, which we haven't tested and which can change fast with the wavelength. The mean index doesn't rise from 656 nm to 486, where it is 2.29 and 2.03, so it has no Abbe number.", "Sunlight (AM1.5G) offers 58.3 mA/cm² above the band gap of 0.74 eV, of which a film 500 nm thick on a mirror, with no reflection at its front, absorbs 54.0 by direct transitions. With only the radiative loss of a perfect absorber with that gap, a film's efficiency would be 22.8%.", "Spin–orbit coupling, which is left out, narrows the band gap by 0.05 eV, but hardly changes the least direct one.", "The remaining notes are on the crystal's structure and ground state.", "The crystal's relaxation began in space group C2/m with 6 atoms in the primitive cell, and ended within 0.03 Å of the higher symmetry of space group P-3m1.", "In our tests on compounds of Rh, Ir, Pd, Pt or Au with oxygen or a halogen, so narrow a gap in r²SCAN+rVV10 was typically 45 to 65% narrower than HSE06's, which may itself be too wide."]}, "run_times": {"this_property": ["HSE06 single point with band energies (6 atoms, 72 k-points, bands at 6 k-points): 75 s on 16 vCPUs (Intel Xeon).", "HSE06 single point (6 atoms, 72 k-points): 37 s on 16 vCPUs (Intel Xeon).", "r²SCAN+rVV10 single point with independent-particle optics, 2 runs (6 atoms, 192 k-points): 60 s (1 k-point for the optics, 45 empty bands) and 29 min (68 empty bands, k·p interpolation between the k-points) on 4 vCPUs (Intel Xeon).", "Together these used 2.5 vCPU-hours."]}}